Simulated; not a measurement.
{"formula": "Nd2O2Te", "space_group": "I4/mmm", "property": "large polarons", "method": {"name": "r²SCAN, by Fröhlich's model and Feynman's solution of it, from the band masses, the Born charges and the vibrations at Γ", "program": "our DFT code", "known_error": "In our tests on six simple semiconductors and halides, the electrons' coupling lay within 20% of the value that follows from measurements in five (listed by Devreese, arXiv:cond-mat/0004497) and was half of it in CuCl (whose measured phonon we took from memory), and holes, edges of d or f bands and compounds of Pb, Bi or Po weren't tested; none of those tests used our PAW files with 4f in the core."}, "notes": ["Spin–orbit coupling is left out. Where an edge is made of the levels of Te, other than s levels, it can change that carrier's mass severalfold, and the other values change with the mass.", "With 4f held in the core, the band edges are those of the other electrons, and the real crystal may have a 4f level between them.", "Masses are in electron masses, at the polar phonons' energy from each band edge, and α is the Fröhlich coupling. The model leaves out short-range forces, which can trap a carrier whatever its α.", "Here k is in the reciprocal vectors of the cell that is given.", "The remaining notes are on the crystal's structure and ground state.", "Nd is calculated as trivalent, with its 4f electrons held in the core, so their moment and levels are left out. Its PAW file is pslibrary's, regenerated with an added f projector that was set by agreement with VASP.", "The gap in r²SCAN is typically 20 to 30% too narrow, by our tests.", "With spin–orbit coupling a gap in r²SCAN is usually too narrow, so it needn't be nearer the real one than the gap without.", "The ground state's values with spin–orbit coupling are our DFT code's without it, plus the changes that VASP finds in r²SCAN, since our DFT code can't add it with our PAW files that hold 4f electrons in the core."], "caution": "The crystal's structure or ground state is in some doubt; see the notes after the results.", "structure": {"cell": {"a": 4.061, "c": 12.943}, "sites": [["Nd", "4e", 0, 0, 0.34], ["O", "4d", 0, 0.5, 0.25], ["Te", "2a", 0, 0, 0]], "relaxed_in": "r²SCAN", "starting_structure": "a measured one from the Crystallography Open Database"}, "values": {"electron_frohlich_coupling": 4.1, "electron_polaron_binding_meV": 147, "electron_polaron_mass_m_e": 11, "hole_frohlich_coupling": 2.04, "hole_polaron_binding_meV": 71, "hole_polaron_mass_m_e": 0.89, "mean_longitudinal_polar_phonon_meV": 34}, "ground_state": {"method": "r²SCAN", "program": "our DFT code", "energy_above_hull_meV_per_atom": 0, "magnetic_order_without_4f_moments": "none"}, "notes_on_the_results": {"notes": ["ε∞ is 6.26 and ε₀ is 20.1, and 1/ε∞ − 1/ε₀, as a mean over directions, is 0.109. The longitudinal polar modes that screen most lie between 11 and 65 meV. One mean stands for them only roughly.", "Electrons, at a point near k = (0.44, 0.44, 0.92): the conductivity mass is 3.7, and α uses ⟨√m⟩² = 3.0. Summed over the polar modes, α is 4.10, and with a mean phonon of 34 meV the length √(ħ/2mω) is 6.1 Å. The polaron is bound by 147 meV, and its mass is 11. By direction and band, the masses run from about 2.3 to 9.7 or more, so one mass stands for them only roughly.", "Holes, at a point near k = (0.38, 0, 0): the conductivity mass is 0.49, and α uses ⟨√m⟩² = 0.74. Summed over the polar modes, α is 2.04, and with a mean phonon of 34 meV the length √(ħ/2mω) is 12.3 Å. The polaron is bound by 70.9 meV, and its mass is 0.89. With the band's anisotropy, the coupling adds to the polaron's mass, to first order, as α = 3.06 would in a round band. By direction and band, the masses run from about 0.19 to 2.4 or more, so one mass stands for them only roughly.", "Each band within 0.12 eV of an edge is calculated out to 0.4 Å⁻¹ from it, and interpolated smoothly between the calculated directions. The conductivity mass is from the carriers' mean squared speed in those bands, by Boltzmann's weights. Their kT is set to two fifths of the phonons' energy, so that a parabolic band's current would be carried at that energy.", "For the coupling and the range of masses, a band is taken as a parabola in each direction, which understates α and the polaron's mass where it flattens further out. Where it doesn't reach the phonons' energy, the parabola is fitted where it comes nearest to that, and is rough. In the coupling, a split-off band counts by its Boltzmann factor at 300 K, or is left out if it's over 0.04 eV away and flat in some direction. A polaron's mass is the conductivity mass times the factor that Feynman's whole solution gives for the ellipsoid that best fits its band.", "The remaining notes are on the crystal's structure and ground state.", "The ground state's band edges weren't searched for again with spin–orbit coupling, so its gap with that may be too wide."]}, "run_times": {"this_property": ["Our DFT code, r²SCAN DFPT Γ-point phonons, permittivity and Born charges with their ground state (5 atoms, 147 k-points, 256-point k-mesh for the field's response in a reduced basis, 1,872-point k-mesh for the sum of the electric susceptibility): 3.5 min on 4 vCPUs (AMD EPYC).", "Our DFT code, r²SCAN single point with band energies, 3 runs (5 atoms, 100 k-points): from 5 s (bands at 1 k-point) to 9 s (bands at 190 k-points) on 4 vCPUs (AMD EPYC), summing to 22 s.", "Together these used 15 vCPU-minutes."]}}